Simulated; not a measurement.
{"formula": "InSiTe3", "space_group": "C2/m", "property": "one free layer's structure and bands, and the energy to peel it off the crystal", "method": {"name": "r²SCAN+rVV10, with HSE06 for the gap that is marked so", "program": "dft", "known_error": "In our tests its exfoliation energies lay within the wide scatter of measurements for three crystals and 35% under the one measurement for a fourth, the gaps of 11 monolayers were on average a fifth narrower than tunnelling spectra give on a substrate (which itself narrows them), and the ionisation energies of three dichalcogenides were within 0.15 eV of the usual values on a substrate, so that with the narrow gaps their affinities came out 0.4 to 0.6 eV too large, while wide-gap BN's ionisation energy was 1.5 eV too small. Those tests were all without HSE06."}, "notes": ["Here k is in the reciprocal vectors of the layer's cell.", "The layer's other figures leave out spin–orbit coupling.", "The shortest contact between the crystal's layers is Te–Te.", "The layer was relaxed with about 14 Å of vacuum between its images, keeping its symmetry, and wasn't tested for distortions or unstable vibrations. Its cell is converged to about 0.3% by its stress, with any steps made between relaxations in fixed cells.", "The space group and the ground state are the bulk crystal's, as are the sizes of the errors in the later notes, though their warnings about the method hold for the layer too.", "The remaining notes are on the crystal's structure and ground state.", "Without spin–orbit coupling, a narrow gap in r²SCAN+rVV10 of a compound of Sb, Te, Hg or Tl can be too wide as well as too narrow.", "With spin–orbit coupling a gap in r²SCAN+rVV10 is usually too narrow, so it needn't be nearer the real one than the gap without."], "caution": "Some of these results are doubtful; see the notes after them.", "structure": {"free_layer": {"layer_group_in_its_standard_setting": "p-31m", "cell": {"a": 7.068, "b": 7.068, "gamma": 120.0}, "columns": ["element", "x", "y", "height_Å"], "atoms": [["In", 0.3333, 0.6667, 0.0], ["In", 0.6667, 0.3333, 0.0], ["Si", 0.0, 0.0, -1.155], ["Si", 0.0, 0.0, 1.155], ["Te", 0.0, 0.3393, -1.89], ["Te", 0.3393, 0.0, -1.89], ["Te", 0.6607, 0.6607, -1.89], ["Te", 0.0, 0.6607, 1.89], ["Te", 0.3393, 0.3393, 1.89], ["Te", 0.6607, 0.0, 1.89]], "relaxed_in": "r²SCAN+rVV10"}, "bulk_crystal": {"cell": {"a": 7.067, "b": 12.245, "c": 7.675, "beta": 107.58}, "sites": [["In", "4g", 0, 0.1669, 0], ["Si", "4i", 0.4477, 0, 0.8418], ["Te", "4i", 0.2461, 0, 0.2591], ["Te", "8j", 0.2449, 0.1696, 0.7413]], "relaxed_in": "r²SCAN+rVV10", "starting_structure": "a calculated one from the Alexandria database"}}, "values": {"exfoliation_energy_meV_per_Å2": 16.0, "exfoliation_energy_meV_per_atom": 69, "exfoliation_energy_from_a_better_stacking_meV_per_Å2": 16.9, "layer_band_gap_eV": 1.13, "layer_gap_is_direct": null, "layer_least_direct_gap_eV": 1.18, "layer_least_direct_gap_at": "a point near k = (0.35, 0.28)", "layer_band_gap_hse06_eV": 1.47, "layer_band_gap_with_spin_orbit_eV": 0.98, "layer_ionisation_energy_eV": 5.5, "layer_electron_affinity_eV": 4.37, "layer_magnetic_order": "none", "layer_thickness_between_outermost_nuclei_Å": 3.78, "layer_strain_when_freed_percent": 0.0, "layer_spacing_in_the_crystal_Å": 7.32, "shortest_contact_between_layers_Å": 4.21}, "ground_state": {"method": "r²SCAN+rVV10", "program": "dft", "energy_above_hull_meV_per_atom": 0, "magnetic_order": "none"}, "notes_on_the_results": {"notes": ["By an estimate from runs of rigid layers, the crystal would gain 0.9 meV/Å² by sliding its layers to another stacking.", "The layer's gap comes out indirect, with its valence top at K and its conduction bottom at a point near k = (0.38, 0.23), but by under 0.1 eV, too little for the method to settle.", "In HSE06, by the DFT code, at the same positions and without spin–orbit coupling, the layer's gap is 1.47 eV, direct or nearly so. The crystal's gap in HSE06 is 1.10 eV.", "In the DFT code's r²SCAN+rVV10, the layer's gap is 0.98 eV with spin–orbit coupling and 1.13 eV without."]}, "run_times": {"this_property": ["r²SCAN+rVV10 single point, 8 runs (10 atoms, 5×5×5 k-mesh): 6 to 11 s each on 16 vCPUs (AMD EPYC), summing to 68 s.", "r²SCAN+rVV10 single point, 3 runs (10 atoms, cell with vacuum): from 9 s (12 k-points) to 15 s (25 k-points) on 4 vCPUs (AMD EPYC), summing to 34 s.", "r²SCAN+rVV10 relaxation in a fixed cell (10 atoms, 25 k-points, cell with vacuum, 4 steps): 10 s on 16 vCPUs (AMD EPYC).", "r²SCAN+rVV10 single point with band energies, 8 runs (10 atoms, cell with vacuum): from 9 s (16 k-points, bands at 21 k-points) to 25 s (12 k-points, bands at 126 k-points) on 16 vCPUs (AMD EPYC), summing to 1.8 min.", "r²SCAN+rVV10 single point with band energies, 2 runs (10 atoms, cell with vacuum): 17 s (16 k-points, bands at 16 k-points) and 17 s (12 k-points, bands at 18 k-points) on 4 vCPUs (AMD EPYC).", "HSE06 single point with band energies (10 atoms, 32 k-points, bands at 3 k-points, cell with vacuum): 40 s on 32 vCPUs (AMD EPYC).", "HSE06 single point with band energies (10 atoms, 48 k-points, bands at 5 k-points): 38 s on 16 vCPUs (AMD EPYC).", "r²SCAN+rVV10+SOC single point with band energies, 2 runs (10 atoms, 12 k-points, cell with vacuum): 15 s (bands at 12 k-points) and 16 s (with a search for the band edges over many further k-points) on 16 vCPUs (AMD EPYC).", "Together these used 94 vCPU-minutes."]}}